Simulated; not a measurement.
{"formula": "Na2LiCdF6", "space_group": "P2_1/c", "property": "electric field gradients and quadrupole couplings", "method": {"name": "r²SCAN", "program": "dft", "known_error": "In our tests on 74 crystals, none a known magnet or with a U, 83 quadrupole couplings lay typically 10% from the measured ones, but small ones can be far off, and in four salts with nearly degenerate d orbitals Fe's Mössbauer splittings were mostly 1.6 to 3 times too large."}, "notes": ["The gradients are for atoms at rest. Vzz is the tensor's principal value of largest size. A coupling is the size of eQVzz/h, for the isotope's tabulated quadrupole moment Q (Stone, IAEA, INDC(NDS)-0833, 2021). A site's number counts its element's sites in the structure's order.", "The gradients are those of the magnetic state, whose order, uneven filling of the orbitals or slight distortion can give a site a gradient or an asymmetry that the structure's symmetry forbids. Where it makes a site's atoms differ, the largest is given. An NQR line leaves out the hyperfine field of that order, which would split it.", "The remaining notes are on the crystal's structure and ground state.", "By the formula's charges, its anions' p bands have holes, which r²SCAN tends to spread too far. A real crystal would probably trap those, on single anions or between two, and so have a wider gap.", "r²SCAN can choose the wrong magnetic order, or give one to a crystal that really has none."], "caution": "The crystal's structure or ground state is in some doubt; see the notes after the results.", "structure": {"cell": {"a": 5.532, "b": 5.592, "c": 9.299, "beta": 122.41}, "sites": [["Na", "4e", 0.2028, 0.0602, 0.7332], ["Li", "2a", 0, 0, 0], ["Cd", "2d", 0.5, 0, 0.5], ["F", "4e", 0.1246, 0.2187, 0.4415], ["F", "4e", 0.2274, 0.7019, 0.4284], ["F", "4e", 0.3783, 0.0584, 0.2481]], "relaxed_in": "r²SCAN", "starting_structure": "a calculated one from the Alexandria database"}, "values": {"sites": {"Na": {"Vzz_1e21_V_per_m2": -0.73, "asymmetry": 0.41, "Vzz_axis": "towards a neighbouring F", "isotope": "23Na", "quadrupole_coupling_size_MHz": 1.84, "highest_NQR_line_MHz": 0.943}, "Li": {"Vzz_1e21_V_per_m2": -0.172, "asymmetry": 0.57, "isotope": "7Li", "quadrupole_coupling_size_MHz": 0.166, "highest_NQR_line_MHz": 0.088}, "Cd": {"Vzz_1e21_V_per_m2": -8.48, "asymmetry": 0.45}, "F1": {"Vzz_1e21_V_per_m2": 4.28, "asymmetry": 0.12}, "F2": {"Vzz_1e21_V_per_m2": 14.1, "asymmetry": 0.04}, "F3": {"Vzz_1e21_V_per_m2": 15.5, "asymmetry": 0.11}}}, "ground_state": {"method": "r²SCAN", "program": "dft", "energy_above_hull_meV_per_atom": 50, "magnetic_order": "ferromagnetic", "kind_of_order_is_decided_in_this_method": false}, "notes_on_the_results": {"notes": ["The remaining notes are on the crystal's structure and ground state.", "The magnetic order is undecided, since the lowest states are too close to rank with confidence."]}, "run_times": {"this_property": ["r²SCAN single point with electric field gradients, 2 runs (20 atoms, spin-polarised): 92 s (360 k-points) and 2.2 min (768 k-points) on 16 vCPUs (Intel Xeon)."]}}